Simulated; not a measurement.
{"formula": "Sr2ZnWO6", "space_group": "P2_1/c", "property": "band gap", "method": {"name": "HSE06, without phonons or spin–orbit coupling, but for the values that name the coupling", "program": "dft"}, "notes": ["The change that spin–orbit coupling makes to the gap is from HSE06 made self-consistent with it.", "Coordinates of k are in the reciprocal axes of the conventional cell."], "values": {"band_gap_eV": 4.61, "gap_type": "indirect", "valence_top_at": "zone-boundary point k = (0.5, 0, 0)", "conduction_bottom_at": "Γ", "least_direct_gap_eV": 4.77, "least_direct_gap_at": "Γ", "band_gap_with_spin_orbit_eV": 4.5, "least_direct_gap_with_spin_orbit_eV": 4.63}, "structure": {"cell": {"a": 5.627, "b": 5.607, "c": 9.713, "beta": 125.35}, "sites": [["Sr", "4e", 0.2524, 0.017, 0.7495], ["Zn", "2a", 0, 0, 0], ["W", "2d", 0.5, 0, 0.5], ["O", "4e", 0.2077, 0.0063, 0.2609], ["O", "4e", 0.2666, 0.7173, 0.0273], ["O", "4e", 0.3125, 0.2373, 0.0279]], "relaxed_in": "r²SCAN", "starting_structure": "a measured one from the Crystallography Open Database"}, "ground_state": {"method": "r²SCAN", "program": "dft", "energy_above_hull_meV_per_atom": 0, "band_gap_eV": 3.43, "band_gap_with_spin_orbit_eV": 3.33, "magnetic_order": "none"}, "notes_on_the_results": {"on_the_method": {"known_error": "In our tests on 35 oxides of early transition metals to which it gave over 4 eV, HSE06's gap was always wider than the measured one, mostly an edge of absorption, by 1.0 eV on average."}}, "run_times": {"this_property": ["HSE06 single point with band energies, 2 runs (20 atoms): 18 s (18 k-points, bands at 1 k-point) and 29 s (24 k-points, bands at 6 k-points) on 16 vCPUs (AMD EPYC).", "HSE06+SOC single point with band energies (20 atoms, 18 k-points, bands at 1 k-point): 2.0 min on 16 vCPUs (AMD EPYC).", "Together these used 45 vCPU-minutes."]}}